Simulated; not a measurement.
{"formula": "GaGeSb", "space_group": "P-3m1", "property": "orbital make-up of the electronic states", "method": {"name": "r²SCAN+rVV10, with Löwdin's projections of the states", "program": "our DFT code", "known_error": "In our tests on 61 crystals, our DFT code and VASP agreed within 0.05 eV on a centre and 1 point on a share nine times in ten, but another choice of orbitals often changes a share by 10 to 60% of itself, and typically moves a centre by 0.1 eV, or by 0.3 for an early metal's d and 0.7 for a metal's p."}, "notes": ["Our DFT code projects the states on free atoms' orbitals, made orthogonal by Löwdin's method, and our own script averages over energy, so counts and shares are approximate.", "A shell's centre is the mean energy of the middle 80% of its filled states, over all its element's atoms, and its marks are the means around their 10% and 90% points. Its count includes its share of the bonds, so a formally empty shell has one too.", "Energies are from the Fermi level, and states are counted down to −17 eV. A shell may have gaps between its marks, so its centre is a mean and needn't be a level. Weight in a distant band can pull a mark far out, and the centre too.", "Densities of states are of both spins, and are converged to about 5%, except beside narrow peaks and in dips. Those at the Fermi level are averaged over about 0.1 eV, so beside a steep edge they take in its tail.", "The rest of the states lies in shells that aren't named, such as most elements' outer s, or in no orbital, as between the atoms.", "These states are calculated without spin–orbit coupling, which would split Sb 5p."], "values": {"filled_shells": {"Ga 4s": {"electrons_per_atom": 1.1, "centre_eV": -6.9, "lower_mark_eV": -10.8, "upper_mark_eV": -3.3}, "Ga 4p": {"electrons_per_atom": 2.1, "centre_eV": -3.54, "lower_mark_eV": null, "upper_mark_eV": -1.0}, "Ge 4s": {"electrons_per_atom": 1.4, "centre_eV": -9.28, "lower_mark_eV": -11.9, "upper_mark_eV": -5.2}, "Ge 4p": {"electrons_per_atom": 2.6, "centre_eV": -3.88, "lower_mark_eV": null, "upper_mark_eV": -1.5}, "Sb 5s": {"electrons_per_atom": 1.4, "centre_eV": -9.72, "lower_mark_eV": -11.5, "upper_mark_eV": -5.3}, "Sb 5p": {"electrons_per_atom": 3.3, "centre_eV": -3.13, "lower_mark_eV": -7.2, "upper_mark_eV": -1.0}}, "states_at_the_fermi_level_per_eV_per_atom": 0.054, "mean_states_per_eV_per_atom_in_ranges_from_the_fermi_level": {"−1.5 to 0 eV": 0.34, "−0.3 to 0 eV": 0.09, "0 to 0.3 eV": 0.026, "0 to 1.5 eV": 0.2}, "shares_at_the_fermi_level_percent": {"Sb 5p": 39, "Ge 4p": 29, "Ga 4p": 16, "Ge 4s": 10, "Sb 5s": 2, "Ga 4s": 1, "the rest": 2}, "states_at_the_fermi_level_per_eV_per_atom_of_its_element": {"Ga 4s": 0.002, "Ga 4p": 0.027, "Ge 4s": 0.017, "Ge 4p": 0.048, "Sb 5s": 0.003, "Sb 5p": 0.064}}, "structure": {"cell": {"a": 4.217, "c": 10.378}, "sites": [["Ga", "2c", 0, 0, 0.1177], ["Ge", "2d", "1/3", "2/3", 0.465], ["Sb", "2d", "1/3", "2/3", 0.2107]], "relaxed_in": "r²SCAN+rVV10", "starting_structure": "a calculated one from the Alexandria database"}, "ground_state": {"method": "r²SCAN+rVV10", "program": "our DFT code", "energy_above_hull_meV_per_atom": 83, "magnetic_order": "none"}, "notes_on_the_results": {"notes": ["Part of Ga 4p lies far down, among the s bands, which pull its lower mark down to −10.0 eV, so that isn't given as a value.", "Part of Ge 4p lies far down, among the s bands, which pull its lower mark down to −9.2 eV, so that isn't given as a value.", "Within 1.5 eV of the Fermi level the density of states, per eV and atom and averaged over about 0.1 eV, is highest (0.71) at −1.40 eV. Within 1.5 eV of the Fermi level it is lowest (0.021) at +0.20 eV."]}, "run_times": {"this_property": ["Our DFT code, r²SCAN+rVV10 single point with density of states (6 atoms, 400 k-points, 2,268-point k-mesh for the density of states): 13 s on 16 vCPUs (AMD EPYC)."]}}